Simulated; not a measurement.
{"formula": "LaY", "space_group": "Pmmn", "property": "orbital make-up of the electronic states", "method": {"name": "r²SCAN, with Löwdin's projections of the states", "program": "our DFT code", "known_error": "In our tests on 61 crystals, our DFT code and VASP agreed within 0.05 eV on a centre and 1 point on a share nine times in ten, but another choice of orbitals often changes a share by 10 to 60% of itself, and typically moves a centre by 0.1 eV, or by 0.3 for an early metal's d and 0.7 for a metal's p."}, "notes": ["Our DFT code projects the states on free atoms' orbitals, made orthogonal by Löwdin's method, and our own script averages over energy, so counts and shares are approximate.", "A shell's centre is the mean energy of the middle 80% of its filled states, over all its element's atoms, and its marks are the means around their 10% and 90% points. Its count includes its share of the bonds, so a formally empty shell has one too.", "Energies are from the Fermi level, and states are counted down to −12 eV, or −17 for La 5d and Y 4d. A shell may have gaps between its marks, so its centre is a mean and needn't be a level. Weight in a distant band can pull a mark far out, and the centre too.", "Densities of states are of both spins, and are converged to about 5%, except beside narrow peaks and in dips. Those at the Fermi level are averaged over about 0.1 eV, so beside a steep edge they take in its tail.", "The rest of the states lies in shells that aren't named, such as most elements' outer s, or in no orbital, as between the atoms. Most metals' empty p shells aren't projected on, so their neighbours' counts and shares take in part of that weight.", "The d shells of La and Y are wide enough to take in part of the neighbours' states, so their weight in the filled states and at the Fermi level can be too high.", "The f shell of La is empty in the free atom, so its count is mixed in from other states, and its weight in the filled states and at the Fermi level depends much on the projection."], "caution": "The crystal's structure or ground state is in some doubt; see the notes after the results.", "values": {"filled_shells": {"La 5d": {"electrons_per_atom": 2.4, "centre_eV": -0.99, "lower_mark_eV": -1.9, "upper_mark_eV": -0.2}, "La 4f": {"electrons_per_atom": 0.1, "centre_eV": -0.53, "lower_mark_eV": -1.3, "upper_mark_eV": -0.1}, "Y 4d": {"electrons_per_atom": 1.9, "centre_eV": -0.87, "lower_mark_eV": -1.8, "upper_mark_eV": -0.2}}, "states_at_the_fermi_level_per_eV_per_atom": 1.3, "mean_states_per_eV_per_atom_in_ranges_from_the_fermi_level": {"−1.5 to 0 eV": 1.37, "−0.3 to 0 eV": 1.3, "0 to 0.3 eV": 1.46, "0 to 1.5 eV": 1.67}, "shares_at_the_fermi_level_percent": {"Y 4d": 44, "La 5d": 39, "La 4f": 5, "the rest": 12}, "states_at_the_fermi_level_per_eV_per_atom_of_its_element": {"La 5d": 1.02, "La 4f": 0.14, "Y 4d": 1.14}}, "structure": {"origin_choice": 2, "cell": {"a": 3.723, "b": 5.948, "c": 6.464}, "sites": [["La", "2a", 0.25, 0.25, 0.0832], ["Y", "2b", 0.25, 0.75, 0.4195]], "relaxed_in": "r²SCAN", "starting_structure": "a calculated one from the Alexandria database"}, "ground_state": {"method": "r²SCAN", "program": "our DFT code", "energy_above_hull_meV_per_atom": 33, "magnetic_order": "antiferromagnetic"}, "notes_on_the_results": {"notes": ["Within 1.5 eV of the Fermi level the density of states, per eV and atom and averaged over about 0.1 eV, is highest (2.13) at +1.25 eV. Within 1.5 eV of the Fermi level it is lowest (1.06) at +0.70 eV.", "The remaining notes are on the crystal's structure and ground state.", "Another structure of this formula, one from the Materials Project in space group R3m, lies 31 meV per atom below the crystal.", "DFT often gives a metal weak moments that the real one lacks, so this one's may not be real."]}, "run_times": {"this_property": ["Our DFT code, r²SCAN single point with density of states (8 atoms, 180 k-points, 990-point k-mesh for the density of states, spin-polarised): 65 s on 16 vCPUs (Intel Xeon)."]}}